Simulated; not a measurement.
{"formula": "C22H32Cl2Cu2N6O10", "space_group": "P-1", "property": "refractive index and optical absorption", "method": {"name": "r²SCAN+rVV10 by independent particles, moved to HSE06's gap, without excitons, local fields, phonons or spin–orbit coupling", "program": "dft", "known_error": "We have no test on magnets, and in our tests on 54 other crystals with direct gaps over 1.2 eV, it missed the refractive index measured below the gap by 3% on average."}, "notes": ["In a magnet one shift for all transitions is crude, and those within an ion's own shell, which colour many such crystals, are missing. Local fields, which are strong in a molecule or a molecular ion, would lower the index most along its bonds, and can halve the birefringence, though they hardly changed a carbonate's.", "The onsets share the error of HSE06's gap. In our tests on nine magnetic oxides of copper, HSE06's gap was always wider than the measured one, by 1.4 eV on average.", "Coordinates of k are in the reciprocal axes of the conventional cell.", "The remaining notes are on the crystal's structure and ground state.", "Without a U, the gap in r²SCAN+rVV10 of a compound with moments on an open d shell can be several times too narrow.", "r²SCAN+rVV10 can choose the wrong magnetic order, or give one to a crystal that really has none."], "caution": "Some of these results are doubtful; see the notes after them.", "values": {"refractive_index_at_long_wavelengths": 1.75, "electronic_permittivity": 3.08, "refractive_index_at_589_nm": 1.79, "refractive_index_at_589_nm_by_polarisation": {"at 27° from a": 1.61, "at 51° from c": 1.84, "at 44° from b": 1.94}, "birefringence_at_long_wavelengths": 0.288, "birefringence_at_589_nm": 0.329, "abbe_number": 22, "onset_of_direct_absorption_at_1_per_μm_eV": 3.23, "onset_above_band_gap_eV": 0.02, "onset_of_direct_absorption_at_10_per_μm_eV": 4.15, "direct_absorption_at_589_nm_per_μm": 0, "efficiency_of_an_ideal_solar_cell_0.5_μm_thick_by_direct_absorption_percent": 0.9}, "structure": {"cell": {"a": 7.127, "b": 8.532, "c": 10.71, "alpha": 92.99, "beta": 97.91, "gamma": 93.47}, "sites": [["N", "2i", 0.0255, 0.4419, 0.1271], ["N", "2i", 0.1337, 0.1103, 0.1952], ["N", "2i", 0.2811, 0.2398, 0.4223], ["H", "2i", 0.0303, 0.2729, 0.9798], ["H", "2i", 0.0082, 0.078, 0.1392], ["H", "2i", 0.0271, 0.9932, 0.3394], ["H", "2i", 0.0713, 0.4958, 0.8325], ["H", "2i", 0.0944, 0.7935, 0.4702], ["H", "2i", 0.1834, 0.7341, 0.9525], ["H", "2i", 0.1905, 0.8858, 0.2666], ["H", "2i", 0.2239, 0.889, 0.6908], ["H", "2i", 0.2379, 0.0975, 0.1395], ["H", "2i", 0.2283, 0.6329, 0.1674], ["H", "2i", 0.2763, 0.4909, 0.0509], ["H", "2i", 0.3293, 0.0127, 0.4839], ["H", "2i", 0.412, 0.718, 0.8318], ["H", "2i", 0.417, 0.2424, 0.6043], ["H", "2i", 0.4528, 0.072, 0.3594], ["H", "2i", 0.4585, 0.4458, 0.7534], ["Cu", "2i", 0.1475, 0.3316, 0.2779], ["C", "2i", 0.0741, 0.6559, 0.983], ["C", "2i", 0.1599, 0.0034, 0.2997], ["C", "2i", 0.1653, 0.5569, 0.0856], ["C", "2i", 0.1783, 0.7206, 0.5328], ["C", "2i", 0.2116, 0.5694, 0.4829], ["C", "2i", 0.2473, 0.7711, 0.6559], ["C", "2i", 0.3107, 0.4683, 0.5676], ["C", "2i", 0.3185, 0.0762, 0.3975], ["C", "2i", 0.3407, 0.3094, 0.5315], ["C", "2i", 0.3535, 0.6748, 0.7367], ["C", "2i", 0.3813, 0.5247, 0.6921], ["O", "2i", 0.1514, 0.5326, 0.3644], ["O", "2i", 0.1949, 0.2149, 0.7928], ["O", "2i", 0.2642, 0.0128, 0.9321], ["O", "2i", 0.4141, 0.2683, 0.9796], ["O", "2i", 0.496, 0.1086, 0.8103], ["Cl", "2i", 0.3431, 0.1516, 0.8785]], "relaxed_in": "r²SCAN+rVV10", "starting_structure": "a measured one from the Crystallography Open Database"}, "ground_state": {"method": "r²SCAN+rVV10", "program": "dft", "energy_above_hull_meV_per_atom": 423, "magnetic_order": "antiferromagnetic"}, "notes_on_the_results": {"notes": ["Every transition is moved up by 1.54 eV, which makes the least direct gap 3.23 eV, as in HSE06. The band gap in HSE06 is 3.21 eV, and without phonons nothing is absorbed between the two.", "The transition across r²SCAN+rVV10's least direct gap, at the zone-boundary point k = (0, 0, 0.5), is weak: its Kane energy 2|p|²/m is 0.02 eV, as a mean over polarisations. The first transition at that point whose mean Kane energy is 1 eV or more lies 2.12 eV higher.", "Some polarisation reaches 1 per μm at 3.23 eV, but from 3.57 to 3.94 eV none does, and only at 4.36 eV do they all. The first polarisation lies at 31° from c and the last at 5° from c, 36° apart. In between, the strongest absorption falls back to 0.00 per μm, at 3.34 eV.", "Up to 10 eV, the mean ε₂, smoothed by 0.1 eV, has 6 peaks, of which the lowest in energy and the most prominent are 0.27 at 3.2 eV, 3.3 at 5.4 eV, 1.7 at 6.0 eV and 2.6 at 6.7 eV.", "The mean indices, the absorption, its onsets and the efficiency are from n and k averaged over the three principal polarisations, whose permittivities are the eigenvalues of the complex tensor. The electronic permittivity is the mean of those eigenvalues in the static limit, and so needn't be the mean index squared.", "A weaker band lies below the main absorption, and the onset at 1 per μm may be either's."]}, "run_times": {"this_property": ["HSE06 single point with band energies (74 atoms, 12 k-points, bands at 6 k-points, spin-polarised): 2.0 min on 32 vCPUs (Intel Xeon).", "r²SCAN+rVV10 single point with independent-particle optics (74 atoms, 72 k-points, 36-point k-mesh for the optics, 296 bands, k·p interpolation between the k-points, spin-polarised): 7.6 min on 16 vCPUs (Intel Xeon).", "r²SCAN+rVV10 single point with independent-particle optics (74 atoms, 72 k-points, 1 k-point for the optics, 93 empty bands, spin-polarised): 7.1 min on 16 vCPUs (Intel Xeon).", "Together these used 5.0 vCPU-hours."]}}